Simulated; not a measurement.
{"formula": "Zr4PtAu3", "space_group": "Cm", "property": "orbital make-up of the electronic states", "method": {"name": "r²SCAN, with Löwdin's projections of the states", "program": "our DFT code", "known_error": "In our tests on 61 crystals, our DFT code and VASP agreed within 0.05 eV on a centre and 1 point on a share nine times in ten, but another choice of orbitals often changes a share by 10 to 60% of itself, and typically moves a centre by 0.1 eV, or by 0.3 for an early metal's d and 0.7 for a metal's p."}, "notes": ["Our DFT code projects the states on free atoms' orbitals, made orthogonal by Löwdin's method, and our own script averages over energy, so counts and shares are approximate.", "A shell's centre is the mean energy of the middle 80% of its filled states, over all its element's atoms, and its marks are the means around their 10% and 90% points. Its count includes its share of the bonds, so a formally empty shell has one too.", "Energies are from the Fermi level, and states are counted down to −12 eV, or −17 for Zr 4d. A shell may have gaps between its marks, so its centre is a mean and needn't be a level. Weight in a distant band can pull a mark far out, and the centre too.", "Densities of states are of both spins, and are converged to about 5%, except beside narrow peaks and in dips. Those at the Fermi level are averaged over about 0.1 eV, so beside a steep edge they take in its tail.", "The rest of the states lies in shells that aren't named, such as most elements' outer s, or in no orbital, as between the atoms. Most metals' empty p shells aren't projected on, so their neighbours' counts and shares take in part of that weight.", "These states are calculated without spin–orbit coupling, which would split Au 5d and Pt 5d."], "caution": "The crystal's structure or ground state is in some doubt; see the notes after the results.", "structure": {"cell": {"a": 7.093, "b": 8.597, "c": 5.597, "beta": 109.57}, "sites": [["Zr", "2a", 0, 0, 0], ["Zr", "2a", 0.482, 0, 0.9767], ["Zr", "4b", 0.1378, 0.2781, 0.5606], ["Pt", "2a", 0.3352, 0, 0.4645], ["Au", "2a", 0.9038, 0, 0.464], ["Au", "4b", 0.2697, 0.2529, 0.1041]], "relaxed_in": "r²SCAN", "starting_structure": "a calculated one, made by putting other elements into a structure from the Materials Project or the Crystallography Open Database and relaxing it with the learned potential PET-OMat"}, "values": {"filled_shells": {"Zr 4d": {"electrons_per_atom": 3.0, "centre_eV": -2.43, "lower_mark_eV": -6.2, "upper_mark_eV": -0.3}, "Pt 5d": {"electrons_per_atom": 8.8, "centre_eV": -4.05, "lower_mark_eV": -5.8, "upper_mark_eV": -3.1}, "Au 5d": {"electrons_per_atom": 9.4, "centre_eV": -5.66, "lower_mark_eV": -6.6, "upper_mark_eV": -4.2}}, "states_at_the_fermi_level_per_eV_per_atom": 0.76, "mean_states_per_eV_per_atom_in_ranges_from_the_fermi_level": {"−1.5 to 0 eV": 0.72, "−0.3 to 0 eV": 0.75, "0 to 0.3 eV": 0.9, "0 to 1.5 eV": 0.91}, "shares_at_the_fermi_level_percent": {"Zr 4d": 69, "Au 5d": 6, "Pt 5d": 3, "the rest": 23}, "states_at_the_fermi_level_per_eV_per_atom_of_its_element": {"Zr 4d": 1.05, "Pt 5d": 0.17, "Au 5d": 0.12}}, "ground_state": {"method": "r²SCAN", "program": "our DFT code", "energy_above_hull_meV_per_atom": 25, "magnetic_order": "ferromagnetic", "kind_of_order_is_decided_in_this_method": false}, "notes_on_the_results": {"notes": ["Within 1.5 eV of the Fermi level the density of states, per eV and atom and averaged over about 0.1 eV, is highest (1.06) at +1.35 eV. Within 1.5 eV of the Fermi level it is lowest (0.55) at the lower end of that range.", "The remaining notes are on the crystal's structure and ground state.", "DFT often gives a metal weak moments that the real one lacks, so this one's may not be real."]}, "run_times": {"this_property": ["Our DFT code, r²SCAN single point with density of states (8 atoms, 7×7×7 k-mesh, 13×13×13 k-mesh for the density of states, spin-polarised): 2.3 min on 16 vCPUs (AMD EPYC)."]}}